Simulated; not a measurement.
{"formula": "Ag2CrV2S6", "space_group": "C2/m", "property": "a calculation that gave no result", "of": {"calculation": "a fit to the energies of spin orders", "settings": {"transition": "Néel"}}, "method": {"name": "a fit to the energies of spin orders, for the crystal as relaxed in r²SCAN", "program": "The DFT code for the ground state"}, "notes": ["The remaining notes are on the crystal's structure and ground state.", "r²SCAN can choose the wrong magnetic order, or give one to a crystal that really has none."], "caution": "The crystal's structure or ground state is in some doubt; see the notes after the results.", "structure": {"cell": {"a": 5.839, "b": 10.261, "c": 7.54, "beta": 104.27}, "sites": [["Ag", "4g", 0, 0.1646, 0], ["Cr", "2c", 0, 0, 0.5], ["V", "4h", 0, 0.3583, 0.5], ["S", "4i", 0.3922, 0, 0.703], ["S", "8j", 0.1058, 0.1708, 0.3228]], "relaxed_in": "r²SCAN", "starting_structure": "a calculated one from the Alexandria database"}, "ground_state": {"method": "r²SCAN", "program": "dft", "energy_above_hull_meV_per_atom": 34, "magnetic_order": "antiferromagnetic"}, "notes_on_the_results": {"notes": ["The calculation in r²SCAN gave no ordering temperature. The couplings were to be fitted to the energies of collinear orders. 16 runs were made, in cells of up to 22 atoms, of which 4 are left out, for moments that changed their sizes or directions. The k-meshes have 40 to 80 points. That leaves too few to fix the couplings, so there are no values. Spins that turn over or change size with their order don't follow a Heisenberg model.", "The remaining notes are on the crystal's structure and ground state.", "Calculated moments can open a gap as narrow as this crystal's in one that is really a metal, as r²SCAN's do in TaSe₂, though a real gap may also be wider."]}, "run_times": {"this_calculation": ["r²SCAN single point, 13 runs (22 atoms, spin-polarised): from 12 s (40 k-points) to 86 s (60 k-points) on 16 vCPUs (AMD EPYC), summing to 5.7 min.", "r²SCAN single point, 3 runs (11 atoms, 80 k-points, spin-polarised): 17 to 58 s each on 4 vCPUs (AMD EPYC), summing to 95 s.", "Together these used 98 vCPU-minutes."]}}